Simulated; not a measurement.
{"formula": "SiPN3", "space_group": "P2_1", "property": "Seebeck coefficient against doping and temperature", "of": {"carriers": "electrons"}, "method": {"name": "Boltzmann equation at a constant relaxation time, on r²SCAN's bands with spin–orbit coupling", "program": "The DFT code and BoltzTraP2 26.3.1", "known_error": "In our only tests with gaps over 1 eV in r²SCAN, on three oxides and TiCoSb, whose gaps reach 2.2 eV, it fell short of all 14 measured coefficients, typically by a third."}, "notes": ["BoltzTraP2 interpolated the bands from 620 k-points that symmetry leaves distinct, and misses further points near the edges by about 1 meV.", "Each mass is that of one parabolic band with as many electrons and the same conductivity or Seebeck coefficient.", "The values without an axis are for grains of all orientations side by side. In so low a symmetry the axes are the conductivity's principal ones, which are found anew at each doping and temperature.", "While one sign of carrier conducts, the coefficient depends on how the relaxation time changes with energy, and not on its length. The second set of values has scattering in proportion to the density of states, which in doped crystals missed measurements by more, nearly always falling short, and sometimes had the wrong sign.", "Doping only moves the Fermi level in the static crystal's bands, which is crude at 10²¹ per cm³. Phonon drag and polarons are left out, and whether the crystal can be so doped or so heated isn't calculated.", "The remaining notes are on the crystal's structure and ground state.", "The gap in r²SCAN is typically 20 to 30% too narrow, by our tests."], "caution": "Some of these results are doubtful; see the notes after them.", "structure": {"cell": {"a": 5.252, "b": 4.674, "c": 5.253, "beta": 119.66}, "sites": [["Si", "2a", 0.1746, 0, 0.1754], ["P", "2a", 0.4921, 0.4924, 0.1643], ["N", "2a", 0.1667, 0.3537, 0.0698], ["N", "2a", 0.273, 0.9318, 0.5176], ["N", "2a", 0.4145, 0.8385, 0.0685]], "relaxed_in": "r²SCAN", "starting_structure": "a calculated one from the Materials Project"}, "values": {"net_doping_per_cm3": [1e+18, 1e+19, 1e+20, 1e+21], "seebeck_coefficient_microvolt_per_K": {"300 K": [-590, -392, -199, -65], "600 K": [-682, -484, -289, -128], "900 K": [-745, -547, -351, -174]}, "seebeck_coefficient_with_scattering_by_density_of_states_microvolt_per_K": {"300 K": [-552, -355, -165, -17], "600 K": [-626, -427, -231, -56], "900 K": [-673, -474, -278, -95]}, "seebeck_coefficient_by_axis_microvolt_per_K": {"best conducting": {"300 K": [-587, -389, -197, -60], "600 K": [-674, -476, -281, -116], "900 K": [-733, -535, -338, -160]}, "second": {"300 K": [-588, -391, -199, -66], "600 K": [-682, -484, -289, -135], "900 K": [-752, -554, -359, -198]}, "third": {"300 K": [-612, -414, -220, -89], "600 K": [-727, -529, -335, -170], "900 K": [-794, -595, -397, -196]}}, "conductivity_over_relaxation_time_1e18_per_ohm_m_s": {"300 K": [0.041, 0.41, 4.1, 39], "600 K": [0.04, 0.4, 4.0, 37], "900 K": [0.037, 0.36, 3.6, 34]}, "conductivity_over_relaxation_time_by_axis_1e18_per_ohm_m_s": {"best conducting": {"300 K": [0.088, 0.88, 8.7, 78], "600 K": [0.082, 0.82, 8.1, 71], "900 K": [0.071, 0.71, 7.0, 62]}, "second": {"300 K": [0.026, 0.26, 2.6, 24], "600 K": [0.025, 0.25, 2.4, 23], "900 K": [0.023, 0.23, 2.3, 22]}, "third": {"300 K": [0.011, 0.11, 1.1, 14], "600 K": [0.013, 0.13, 1.4, 16], "900 K": [0.015, 0.15, 1.6, 16]}}, "fermi_level_above_the_conduction_band_bottom_eV": {"300 K": [-0.12, -0.06, 0.02, 0.17], "600 K": [-0.28, -0.16, -0.04, 0.14], "900 K": [-0.48, -0.3, -0.12, 0.1]}, "conductivity_mass_in_electron_masses": {"300 K": [0.68, 0.68, 0.68, 0.72], "600 K": [0.71, 0.71, 0.71, 0.77], "900 K": [0.77, 0.77, 0.78, 0.84]}, "seebeck_mass_in_electron_masses": {"300 K": [2.1, 2.1, 2.1, 2.2], "600 K": [2.1, 2.2, 2.2, 2.4], "900 K": [2.3, 2.3, 2.4, 2.5]}, "highest_power_factor_over_relaxation_time_1e10_W_per_m_K2_s": {"300 K": 18, "600 K": 60, "900 K": 100}, "doping_at_that_power_factor_per_cm3": {"300 K": 2e+20, "600 K": 1e+21, "900 K": 1e+21}, "seebeck_coefficient_at_that_power_factor_microvolt_per_K": {"300 K": -142, "600 K": -128, "900 K": -174}, "gap_of_these_bands_eV": 4.91}, "ground_state": {"method": "r²SCAN", "program": "dft", "energy_above_hull_meV_per_atom": 10, "magnetic_order": "none"}, "notes_on_the_results": {"notes": ["The bands have a gap of 4.91 eV, against a gap of 4.92 eV without spin–orbit coupling.", "Within 0.3 eV of their bottom, the conduction bands have minima at the zone-boundary point k = (0, 0.5, 0) (one valley, shared by 2 bands) and at a point near k = (0, 0, 0.2) (2 valleys, 0.24 eV higher). Here k is in the reciprocal axes of the conventional cell. Valleys with a barrier of under 15 meV between them count as one.", "The highest power factor is sought among the dopings of 10¹⁷ to 10²¹ per cm³ that give the coefficient the carriers' own sign, and leave the Fermi level within 0.5 eV of the gap. At 600 and 900 K it is still rising at one of those limits."]}, "run_times": {"this_property": ["r²SCAN+SOC single point with band energies, 3 runs (10 atoms, 96 k-points): from 12 s (bands at 102 k-points) to 32 s (bands at 299 k-points) on 16 vCPUs (AMD EPYC), summing to 62 s.", "BoltzTraP2, band interpolation and Boltzmann transport (10 atoms, 14 bands, 620 irreducible k-points): 13 s on 4 vCPUs (Intel Xeon).", "BoltzTraP2, band interpolation and search for valleys (10 atoms, 14 bands, 620 irreducible k-points): 7 s on 4 vCPUs (Intel Xeon).", "Together these used 18 vCPU-minutes."]}}